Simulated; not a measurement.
{"formula": "Nb2V3Si", "space_group": "P6_3/mmc", "property": "relaxed structure and formation energy", "method": {"name": "r²SCAN", "program": "dft", "known_error": "On alloys and other crystals with few anions or none in our tests, it missed measured formation enthalpies by 0.05 eV per atom and volumes by 1.5% on average. Its competing phases and elements may have used any of our builds. Put on one zero, their energies agreed within 0.13 meV per atom in nine of ten, but about one magnetic run in fifty ended in another state."}, "notes": ["A learned potential took the relaxation's first steps, and DFT finished it. No distortion of lower symmetry was looked for, except any that an order of spins or orbitals brings, so the crystal may be unstable against one.", "The hull is built from a list of measured and predicted phases of these elements, in the same method. Most of those were relaxed by a learned potential and then loosely by DFT, which in a few left the potential's cell as it was.", "In our tests the cohesive energies of 22 transition metals missed by 0.4 eV per atom on average, and a compound carries its elements' errors in proportion.", "The states at the Fermi level are averaged over about 0.1 eV.", "The formation energy is relative to bcc Nb, bcc V and diamond Si.", "Our list of phases has no other structure of this formula, so none was compared."], "values": {"formation_energy_eV_per_atom": -0.358, "energy_above_hull_meV_per_atom": 30, "cohesive_energy_eV_per_atom": 5.62, "band_gap_eV": 0.0, "states_at_fermi_level_per_eV_per_atom": 0.82, "unenhanced_sommerfeld_coefficient_mJ_per_K2_per_mol_of_atoms": 1.93, "density_g_per_cm3": 6.93, "volume_Å3_per_atom": 14.65, "magnetic_order": "none", "dimensions_of_bonding": 3, "is_polar": false, "nearest_neighbours_Å": {"V–V": 2.4, "V–Si": 2.56, "Nb–Si": 2.87}, "neighbours": {"Nb": "3 Si at 2.87 Å, 9 V (6 at 2.93 and 3 at 2.97 Å) and 4 Nb (3 at 3.01 and 1 at 3.20 Å)", "V": "4 V (2 at 2.40 and 2 at 2.50 Å), 2 Si at 2.56 Å and 6 Nb (4 at 2.93 and 2 at 2.97 Å) [icosahedron]", "Si": "6 V at 2.56 Å and 6 Nb at 2.87 Å [icosahedron]"}, "lowest_mixture_of_other_formulas": [{"formula": "NbV2", "space_group": "P6_3/mmc", "share_of_atoms": 0.5, "formation_energy_eV_per_atom": -0.063, "structure_is_by_analogy": true}, {"formula": "NbVSi", "space_group": "Pnma", "share_of_atoms": 0.5, "formation_energy_eV_per_atom": -0.712, "structure_is_from": "OQMD"}], "energy_above_that_mixture_meV_per_atom": 30}, "structure": {"cell": {"a": 4.899, "c": 8.457}, "sites": [["Nb", "4f", "1/3", "2/3", 0.0609], ["V", "6h", 0.8301, 0.6602, 0.25], ["Si", "2a", 0, 0, 0]], "relaxed_in": "r²SCAN", "before_relaxation": {"source": "a calculated one from the Alexandria database", "space_group": "P6_3/mmc", "cell": {"a": 4.925, "c": 8.485}, "sites": [["Nb", "4f", "1/3", "2/3", 0.0612], ["V", "6h", 0.8301, 0.6602, 0.25], ["Si", "2a", 0, 0, 0]]}}, "notes_on_the_results": {"notes": ["The relaxed crystal is itself among the listed phases, one built by analogy with a form of Ta₂V₃Si.", "No lower state came from starting with parallel or opposed spins."]}, "run_times": {"relaxation_and_ground_state": ["The learned potential PET-OMat, first guess at the structure, which DFT may not use (12 atoms): 10 s on 4 vCPUs (AMD EPYC).", "r²SCAN single point, 8 runs (12 atoms): from 10 s (245 k-points, light settings) to 53 s (245 k-points, spin-polarised, light settings) on 4 vCPUs (Intel Xeon), summing to 2.9 min.", "r²SCAN single point, 4 runs (spin-polarised, light settings): from 6 s (12 atoms, 245 k-points) to 22 s (24 atoms, 160 k-points) on 16 vCPUs (AMD EPYC), summing to 53 s.", "r²SCAN relaxation (12 atoms, 320 k-points, 6 steps): 6 s on 16 vCPUs (AMD EPYC).", "r²SCAN single point with band energies (12 atoms, 320 k-points, bands at 128 k-points): 13 s on 16 vCPUs (Intel Xeon).", "Together these used 32 vCPU-minutes."]}}